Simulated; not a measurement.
{"formula": "NiTiO3", "space_group": "R-3", "property": "the optical frequencies, with the atoms that move in each", "method": {"name": "lattice dynamics at Γ, starting from the crystal as relaxed in B3LYP", "program": "our DFT code", "run_in": "B3LYP", "as_run": ["Our DFT code calculated the vibrations at Γ by perturbation theory in B3LYP, for the relaxed crystal, in its magnetic order. The force constants come from a coarser k-mesh than usual, on which soft polar vibrations come out too soft."], "in_general": "The harmonic frequencies at the zone centre of the primitive cell are calculated in the ground state's own method and magnetic order, for a metal or an insulator. They leave out the longitudinal shift, anharmonicity and the rest of the zone, so they can't show that a crystal is stable. Against 15 or more crystals' measurements, r²SCAN's and HSE06's highest frequency was typically 2 or 3% off, more if soft. Our DFT code gives the force constants, or VASP the forces on displaced atoms, from which our own scripts take them. The scripts impose the crystal's symmetry and the acoustic sum rule, and find the modes."}, "notes": ["Our DFT code calculated the vibrations at Γ by perturbation theory in B3LYP, for the relaxed crystal, in its magnetic order. The force constants come from a coarser k-mesh than usual, on which soft polar vibrations come out too soft."], "values": {"lowest_optical_vibration_at_Γ_in_cm⁻¹": 183, "highest_vibration_at_Γ_without_the_longitudinal_shift_in_cm⁻¹": 708}, "structure": {"cell": {"a": 5.062, "c": 13.937}, "sites": [["Ni", "6c", 0, 0, 0.1498], ["Ti", "6c", 0, 0, 0.3567], ["O", "18f", 0.0181, 0.7016, 0.2537]], "relaxed_in": "B3LYP", "starting_structure": "a measured one from the Crystallography Open Database"}, "notes_on_the_results": {"notes": ["Optical vibrations at Γ in cm⁻¹, each with the element that has the largest share of its kinetic energy: 183 (84% Ni), 223 (×2, 93% Ni), 224 (×2, 48% Ni), 244 (83% Ti), 264 (55% Ni), 288 (×2, 96% O), 288 (×2, 79% O), 326 (×2, 49% O), 375 (63% O), 389 (100% O), 420 (×2, 93% O), 459 (×2, 68% O), 462 (100% O), 477 (70% O), 523 (×2, 87% O), 596 (×2, 85% O), 687 (95% O), 708 (98% O). In a polar crystal these are the transverse frequencies.", "Each element's frequency in cm⁻¹, if one of its atoms moved in every primitive cell, all in step, with the other atoms held, as a root mean square over sites and directions: Ni 213, Ti 337 and O 453. The root mean square of all the frequencies at Γ, with the three acoustic ones as zero, is 393 cm⁻¹."]}, "run_times": {"this_calculation": ["Our DFT code, B3LYP DFPT Γ-point phonons with their ground state (20 atoms, 25 k-points, spin-polarised): 36 min on 32 vCPUs (Intel Xeon)."]}}